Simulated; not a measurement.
{"formula": "Al2BiSb", "space_group": "I-42d", "property": "a calculation that gave no result", "of": {"calculation": "a search for hops corrected by DFT", "settings": {"ion": "Al", "by": "vacancy", "directions": 1}}, "method": {"name": "a search for hops corrected by DFT, for the crystal as relaxed in r²SCAN+rVV10", "program": "UPET 0.3.1, and the DFT code"}, "notes": ["The remaining notes are on the crystal's structure and ground state.", "The ground state's two gaps alone don't show whether spin–orbit coupling has inverted the bands.", "Without spin–orbit coupling, the gap in r²SCAN+rVV10 of a compound of Pb, Bi or Po can be far wider than the real one, as it is in PbTe and Bi₂Te₃.", "With spin–orbit coupling a gap in r²SCAN+rVV10 is usually too narrow, unless the bands are inverted, so it needn't be nearer the real one than the gap without."], "structure": {"cell": {"a": 6.247, "c": 12.489}, "sites": [["Al", "8d", 0.2591, 0.25, 0.125], ["Bi", "4a", 0, 0, 0], ["Sb", "4b", 0, 0, 0.5]], "relaxed_in": "r²SCAN+rVV10", "starting_structure": "a calculated one from the Alexandria database"}, "ground_state": {"method": "r²SCAN+rVV10", "program": "dft", "energy_above_hull_meV_per_atom": 14, "magnetic_order": "none"}, "notes_on_the_results": {"notes": ["No barrier is given for Al by vacancies, since DFT didn't settle the saddle in 10 steps from the learned potential's structure. The search ran in the learned potential PET-MAD, in a supercell of 64 atoms that repeats every 12.5 Å, with the crystal's lattice held. The vacancy is made by removing Al³⁺, against a uniform background charge. A real vacancy may take a lower charge than that. Energies are counted from the vacancy's lowest form, and the potential's values, with the same correction for the cell's size, are in brackets. Those values and all of the potential's other figures below come from structures that the potential relaxed and DFT didn't. The hops calculated in r²SCAN+rVV10 are one of 4.34 Å along ⟨110⟩, with its saddle at 1.39 eV (1.19); one of 4.38 Å along ⟨201⟩, at 1.52 eV (1.33); one of 4.46 Å along ⟨201⟩, at 1.61 eV (1.38). DFT's steps broke off before they had settled the saddle at 1.61 eV, so that energy is only the last step's, and is no result. The potential's own energies, on structures that it relaxed and DFT didn't, give 1.19 eV. Taken as they stand, DFT's give a path along a, or along a like direction in a separate row at 1.39 eV, which includes −0.01 eV for the cell's size, from structures that the potential relaxed and DFT didn't. That figure comes from a run that broke down, so it is no result. In the supercell the potential has 1.20 eV for the saddle that limits its own easiest path, and on the same structures, with no atom moved, a second potential, PET-OMat, has 1.14 eV."]}, "run_times": {"this_calculation": ["The learned potential PET-MAD, relaxations and nudged elastic bands for a vacancy's hops, then single points of the smaller cell in PET-OMat (63 atoms, at least 4 paths, minima and saddles relaxed again with 319 atoms): 4.0 min on 16 vCPUs (AMD EPYC).", "The learned potential PET-MAD, finite-difference Hessian to precondition DFT's steps, 4 runs (63 atoms): 31 to 56 s each on 4 vCPUs, summing to 2.7 min.", "r²SCAN+rVV10 single point, 21 runs (63 atoms, 1 k-point, charged cell): 6 to 17 s each on 16 vCPUs (AMD EPYC), summing to 4.0 min.", "Together these used 2.3 vCPU-hours."]}}